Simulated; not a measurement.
{"series": "Wet etching by H₂O₂, as an oxidant, with 3 further water molecules: Si–SiH₃, with H or OH on the centre", "what_changes": "the number of OH groups on the centre", "about": "These values are gathered from the members' own records, and the series may have further members that aren't given here. A pair of members is compared in the methods that have both. The methods disagree on it if two put it in opposite orders, each by more than any stated margin, and it's otherwise too close to tell if one is within that margin. Signs are counted likewise. A percentage is null where the mean size is within the margin. Agreement between methods doesn't show that they're right.", "quantities": [{"quantity": "the free-energy barrier at 25 °C, in kJ/mol, as the largest rise from the separate reactants, their complex or an intermediate", "methods_and_checks": ["Each cluster is a free molecule, whose name gives the bond that breaks after a dash, or as atoms 1 and 2 of its SMILES, and one step's rate isn't a film's etch rate. The functionals' values are def2-TZVPD single points by PySCF 2.15.1, in SMD water unless another continuum is named, on B3LYP-D4's structures, which a learned potential proposed, and with B3LYP-D4's vibrations. Any CCSD(T) is Psi4 1.11's DLPNO, with MP2's correction to the basis limit and ωB97M-V's solvation. The separate reactants are the cluster alone, and the etchant with its waters, each at 1 mol/L but for water, which is pure. Every method's barrier is along the path whose top is the lowest found by ωB97M-V, though it may start from a minimum beside that path, and every method's highest free energy is on that same path, which needn't be the lowest by the other methods. These calculations missed their check against measurements. ωB97M-V's barriers are 13 kJ/mol (17%) off on average for molecules in water, and order 49 of 53 clearly different pairs rightly, but its differences are about as far off as the measured ones are large. Against films' etch rates it's 27 kJ/mol (30%) off for Si, Ge and their compounds, and 44 (54%) too low for metals' oxides. It orders only 24 of 35 clear pairs of films rightly, and wrongly makes nitride faster than silica in dilute HF, and Ge slower than Si in H₂O₂.", "In our oxidations by peroxides, ωB97M-V is on average 14 kJ/mol (about 12% of the barrier) above CCSD(T) at 100 highest saddles whose O–O is over 1.7 Å, by up to 49, but on average level with it at 292 shorter ones. So a barrier with a long O–O is probably too high, and its choice between two mechanisms with unlike O–O lengths is unreliable.", "The products' complex is the lowest oxidised form that was found, which may lie further steps beyond the last saddle."], "members": [{"member": "SiH₃–SiH₃", "note": "Oxidation in several steps.", "ωB97M-V": 137.9, "PBE0-D3(BJ)": 122.2, "r²SCAN-D4": 89.6, "LC-ωPBE-D3(BJ)": 157.5, "CCSD(T)": 143.1, "ωB97M-V in C-PCM": 144.6}, {"member": "SiH₂(OH)–SiH₃", "note": "Oxidation in several steps.", "ωB97M-V": 90.0, "PBE0-D3(BJ)": 74.0, "r²SCAN-D4": 58.1, "LC-ωPBE-D3(BJ)": 109.3, "CCSD(T)": 91.3, "ωB97M-V in C-PCM": 86.1}, {"member": "SiH(OH)₂–SiH₃", "note": "Oxidation in several steps.", "ωB97M-V": 98.7, "PBE0-D3(BJ)": 81.4, "r²SCAN-D4": 53.8, "LC-ωPBE-D3(BJ)": 120.4, "CCSD(T)": 95.5, "ωB97M-V in C-PCM": 93.9}, {"member": "Si(OH)₃–SiH₃", "note": "Oxidation in several steps.", "ωB97M-V": 104.3, "PBE0-D3(BJ)": 88.9, "r²SCAN-D4": 57.4, "LC-ωPBE-D3(BJ)": 125.7, "CCSD(T)": 100.8, "ωB97M-V in C-PCM": 99.8}], "agreement": {"margin": 4.0, "all methods": {"on_each_member's_sign": {"agree": 4, "disagree": 0}, "on_each_pair's_order": {"agree": 3, "disagree": 1, "too_close_to_tell": 2}}, "PBE0-D3(BJ) against ωB97M-V": {"on_each_member's_sign": {"agree": 4, "disagree": 0}, "on_each_pair's_order": {"agree": 6, "disagree": 0}, "mean_difference": -16.1, "mean_absolute_difference_as_percent_of_the_mean_size": 14.9, "mean_absolute_difference_in_changes_between_members_as_percent_of_their_mean_size": 4.0}, "r²SCAN-D4 against ωB97M-V": {"on_each_member's_sign": {"agree": 4, "disagree": 0}, "on_each_pair's_order": {"agree": 3, "disagree": 1, "too_close_to_tell": 2}, "mean_difference": -43.0, "mean_absolute_difference_as_percent_of_the_mean_size": 39.9, "mean_absolute_difference_in_changes_between_members_as_percent_of_their_mean_size": 34.3}, "LC-ωPBE-D3(BJ) against ωB97M-V": {"on_each_member's_sign": {"agree": 4, "disagree": 0}, "on_each_pair's_order": {"agree": 6, "disagree": 0}, "mean_difference": 20.5, "mean_absolute_difference_as_percent_of_the_mean_size": 19.0, "mean_absolute_difference_in_changes_between_members_as_percent_of_their_mean_size": 6.0}, "CCSD(T) against ωB97M-V": {"on_each_member's_sign": {"agree": 4, "disagree": 0}, "on_each_pair's_order": {"agree": 6, "disagree": 0}, "mean_difference": -0.05, "mean_absolute_difference_as_percent_of_the_mean_size": 3.1, "mean_absolute_difference_in_changes_between_members_as_percent_of_their_mean_size": 20.5}, "ωB97M-V in C-PCM against ωB97M-V": {"on_each_member's_sign": {"agree": 4, "disagree": 0}, "on_each_pair's_order": {"agree": 6, "disagree": 0}, "mean_difference": -1.63, "mean_absolute_difference_as_percent_of_the_mean_size": 4.6, "mean_absolute_difference_in_changes_between_members_as_percent_of_their_mean_size": 23.5}}}, {"quantity": "the path's highest free energy above the separate reactants at 25 °C, in kJ/mol", "methods_and_checks": ["Each cluster is a free molecule, whose name gives the bond that breaks after a dash, or as atoms 1 and 2 of its SMILES, and one step's rate isn't a film's etch rate. The functionals' values are def2-TZVPD single points by PySCF 2.15.1, in SMD water unless another continuum is named, on B3LYP-D4's structures, which a learned potential proposed, and with B3LYP-D4's vibrations. Any CCSD(T) is Psi4 1.11's DLPNO, with MP2's correction to the basis limit and ωB97M-V's solvation. The separate reactants are the cluster alone, and the etchant with its waters, each at 1 mol/L but for water, which is pure. Every method's barrier is along the path whose top is the lowest found by ωB97M-V, though it may start from a minimum beside that path, and every method's highest free energy is on that same path, which needn't be the lowest by the other methods. These calculations missed their check against measurements. ωB97M-V's barriers are 13 kJ/mol (17%) off on average for molecules in water, and order 49 of 53 clearly different pairs rightly, but its differences are about as far off as the measured ones are large. Against films' etch rates it's 27 kJ/mol (30%) off for Si, Ge and their compounds, and 44 (54%) too low for metals' oxides. It orders only 24 of 35 clear pairs of films rightly, and wrongly makes nitride faster than silica in dilute HF, and Ge slower than Si in H₂O₂.", "In our oxidations by peroxides, ωB97M-V is on average 14 kJ/mol (about 12% of the barrier) above CCSD(T) at 100 highest saddles whose O–O is over 1.7 Å, by up to 49, but on average level with it at 292 shorter ones. So a barrier with a long O–O is probably too high, and its choice between two mechanisms with unlike O–O lengths is unreliable.", "The products' complex is the lowest oxidised form that was found, which may lie further steps beyond the last saddle."], "members": [{"member": "SiH₃–SiH₃", "ωB97M-V": 137.9, "PBE0-D3(BJ)": 122.2, "r²SCAN-D4": 89.6, "LC-ωPBE-D3(BJ)": 157.5, "CCSD(T)": 143.1, "ωB97M-V in C-PCM": 144.6}, {"member": "SiH₂(OH)–SiH₃", "ωB97M-V": 90.0, "PBE0-D3(BJ)": 74.0, "r²SCAN-D4": 58.1, "LC-ωPBE-D3(BJ)": 109.3, "CCSD(T)": 91.3, "ωB97M-V in C-PCM": 86.1}, {"member": "SiH(OH)₂–SiH₃", "ωB97M-V": 98.7, "PBE0-D3(BJ)": 81.4, "r²SCAN-D4": 53.8, "LC-ωPBE-D3(BJ)": 120.4, "CCSD(T)": 95.5, "ωB97M-V in C-PCM": 93.9}, {"member": "Si(OH)₃–SiH₃", "ωB97M-V": 104.3, "PBE0-D3(BJ)": 88.9, "r²SCAN-D4": 57.4, "LC-ωPBE-D3(BJ)": 125.7, "CCSD(T)": 100.8, "ωB97M-V in C-PCM": 99.8}], "agreement": {"margin": 4.0, "all methods": {"on_each_member's_sign": {"agree": 4, "disagree": 0}, "on_each_pair's_order": {"agree": 3, "disagree": 1, "too_close_to_tell": 2}}, "PBE0-D3(BJ) against ωB97M-V": {"on_each_member's_sign": {"agree": 4, "disagree": 0}, "on_each_pair's_order": {"agree": 6, "disagree": 0}, "mean_difference": -16.1, "mean_absolute_difference_as_percent_of_the_mean_size": 14.9, "mean_absolute_difference_in_changes_between_members_as_percent_of_their_mean_size": 4.0}, "r²SCAN-D4 against ωB97M-V": {"on_each_member's_sign": {"agree": 4, "disagree": 0}, "on_each_pair's_order": {"agree": 3, "disagree": 1, "too_close_to_tell": 2}, "mean_difference": -43.0, "mean_absolute_difference_as_percent_of_the_mean_size": 39.9, "mean_absolute_difference_in_changes_between_members_as_percent_of_their_mean_size": 34.3}, "LC-ωPBE-D3(BJ) against ωB97M-V": {"on_each_member's_sign": {"agree": 4, "disagree": 0}, "on_each_pair's_order": {"agree": 6, "disagree": 0}, "mean_difference": 20.5, "mean_absolute_difference_as_percent_of_the_mean_size": 19.0, "mean_absolute_difference_in_changes_between_members_as_percent_of_their_mean_size": 6.0}, "CCSD(T) against ωB97M-V": {"on_each_member's_sign": {"agree": 4, "disagree": 0}, "on_each_pair's_order": {"agree": 6, "disagree": 0}, "mean_difference": -0.05, "mean_absolute_difference_as_percent_of_the_mean_size": 3.1, "mean_absolute_difference_in_changes_between_members_as_percent_of_their_mean_size": 20.5}, "ωB97M-V in C-PCM against ωB97M-V": {"on_each_member's_sign": {"agree": 4, "disagree": 0}, "on_each_pair's_order": {"agree": 6, "disagree": 0}, "mean_difference": -1.63, "mean_absolute_difference_as_percent_of_the_mean_size": 4.6, "mean_absolute_difference_in_changes_between_members_as_percent_of_their_mean_size": 23.5}}}, {"quantity": "the free energy of the whole reaction with the neutral reagent, between separate molecules with no explicit water at 25 °C, in kJ/mol", "methods_and_checks": ["Each cluster is a free molecule, whose name gives the bond that breaks after a dash, or as atoms 1 and 2 of its SMILES, and one step's rate isn't a film's etch rate. The functionals' values are def2-TZVPD single points by PySCF 2.15.1, in SMD water unless another continuum is named, on B3LYP-D4's structures, which a learned potential proposed, and with B3LYP-D4's vibrations. Any CCSD(T) is Psi4 1.11's DLPNO, with MP2's correction to the basis limit and ωB97M-V's solvation. The separate reactants are the cluster alone, and the etchant with its waters, each at 1 mol/L but for water, which is pure.", "Against eight measured equilibria, ωB97M-V's net reactions are 28 kJ/mol (109%) too favourable for the four in which HF replaces a borate's OH, and 6 (47%) off on average for the rest."], "members": [{"member": "SiH₃–SiH₃", "ωB97M-V": -502.7, "PBE0-D3(BJ)": -475.6, "r²SCAN-D4": -489.2, "LC-ωPBE-D3(BJ)": -490.9, "CCSD(T)": -512.1, "ωB97M-V in C-PCM": -504.9}, {"member": "SiH₂(OH)–SiH₃", "ωB97M-V": -537.0, "PBE0-D3(BJ)": -510.4, "r²SCAN-D4": -525.4, "LC-ωPBE-D3(BJ)": -524.8, "CCSD(T)": -546.7, "ωB97M-V in C-PCM": -539.2}, {"member": "SiH(OH)₂–SiH₃", "ωB97M-V": -549.2, "PBE0-D3(BJ)": -523.3, "r²SCAN-D4": -539.3, "LC-ωPBE-D3(BJ)": -536.9, "CCSD(T)": -559.4, "ωB97M-V in C-PCM": -551.4}, {"member": "Si(OH)₃–SiH₃", "ωB97M-V": -546.9, "PBE0-D3(BJ)": -521.1, "r²SCAN-D4": -536.5, "LC-ωPBE-D3(BJ)": -535.5, "CCSD(T)": -557.8, "ωB97M-V in C-PCM": -549.1}], "agreement": {"margin": 4.0, "all methods": {"on_each_member's_sign": {"agree": 4, "disagree": 0}, "on_each_pair's_order": {"agree": 5, "disagree": 0, "too_close_to_tell": 1}}, "PBE0-D3(BJ) against ωB97M-V": {"on_each_member's_sign": {"agree": 4, "disagree": 0}, "on_each_pair's_order": {"agree": 5, "disagree": 0, "too_close_to_tell": 1}, "mean_difference": 26.4, "mean_absolute_difference_as_percent_of_the_mean_size": 4.9, "mean_absolute_difference_in_changes_between_members_as_percent_of_their_mean_size": 3.1}, "r²SCAN-D4 against ωB97M-V": {"on_each_member's_sign": {"agree": 4, "disagree": 0}, "on_each_pair's_order": {"agree": 5, "disagree": 0, "too_close_to_tell": 1}, "mean_difference": 11.4, "mean_absolute_difference_as_percent_of_the_mean_size": 2.1, "mean_absolute_difference_in_changes_between_members_as_percent_of_their_mean_size": 8.0}, "LC-ωPBE-D3(BJ) against ωB97M-V": {"on_each_member's_sign": {"agree": 4, "disagree": 0}, "on_each_pair's_order": {"agree": 5, "disagree": 0, "too_close_to_tell": 1}, "mean_difference": 11.9, "mean_absolute_difference_as_percent_of_the_mean_size": 2.2, "mean_absolute_difference_in_changes_between_members_as_percent_of_their_mean_size": 2.1}, "CCSD(T) against ωB97M-V": {"on_each_member's_sign": {"agree": 4, "disagree": 0}, "on_each_pair's_order": {"agree": 5, "disagree": 0, "too_close_to_tell": 1}, "mean_difference": -10.0, "mean_absolute_difference_as_percent_of_the_mean_size": 1.9, "mean_absolute_difference_in_changes_between_members_as_percent_of_their_mean_size": 3.3}, "ωB97M-V in C-PCM against ωB97M-V": {"on_each_member's_sign": {"agree": 4, "disagree": 0}, "on_each_pair's_order": {"agree": 5, "disagree": 0, "too_close_to_tell": 1}, "mean_difference": -2.2, "mean_absolute_difference_as_percent_of_the_mean_size": 0.4, "mean_absolute_difference_in_changes_between_members_as_percent_of_their_mean_size": 0.0}}}]}